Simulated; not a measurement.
{"formula": "CaAu6", "space_group": "C2/c", "property": "Mössbauer parameters", "of": {"nucleus": "197Au"}, "method": {"name": "r²SCAN", "program": "dft", "known_error": "Those of linear gold(I) were 11 to 38% too small, and those of square-planar gold(III) up to 1.9 mm/s off, most of all where the measured one is near zero."}, "notes": ["Spin–orbit coupling is left out, which can move the gradients at and beside Au. In our tests it moved some heavy elements' by next to nothing, and Bi's in Bi₂Se₃ by over half.", "Where the asymmetry is near 1, the signs and Vzz's axis say little."], "values": {"sites": {"Au1": {"isomer_shift_mm_per_s": null, "quadrupole_splitting_mm_per_s": -1.76, "Vzz_1e21_V_per_m2": -16.0, "asymmetry": 0.49, "Vzz_axis": "at 24° to its shortest bond (to Au)"}, "Au2": {"isomer_shift_mm_per_s": null, "quadrupole_splitting_mm_per_s": 1.6, "Vzz_1e21_V_per_m2": 13.5, "asymmetry": 0.87, "Vzz_axis": "at 88° to its shortest bond (to Au)"}, "Au3": {"isomer_shift_mm_per_s": null, "quadrupole_splitting_mm_per_s": -2.24, "Vzz_1e21_V_per_m2": -20.3, "asymmetry": 0.51, "Vzz_axis": "at 29° to its shortest bond (to Au)"}}}, "structure": {"cell": {"a": 7.772, "b": 7.822, "c": 9.131, "beta": 101.03}, "sites": [["Ca", "4e", 0, 0.1914, 0.25], ["Au", "8f", 0.0985, 0.4338, 0.6347], ["Au", "8f", 0.1515, 0.1825, 0.87], ["Au", "8f", 0.1964, 0.0778, 0.5825]], "relaxed_in": "r²SCAN", "starting_structure": "a calculated one from the Open Quantum Materials Database"}, "ground_state": {"method": "r²SCAN", "program": "dft", "energy_above_hull_meV_per_atom": 0, "magnetic_order": "none"}, "notes_on_the_results": {"notes": ["The parameters are for atoms at rest. Velocities are for the γ ray of 77.3 keV. The splitting has the sign of eQVzz, for the ground level's tabulated quadrupole moment Q of +547 mb (Stone, IAEA, INDC(NDS)-0833, 2021). A site's number counts its element's sites in the structure's order.", "At Au1 the isomer shift comes out as +1.09 mm/s.", "At Au2 the isomer shift comes out as +0.97 mm/s.", "At Au3 the isomer shift comes out as +1.72 mm/s.", "By Löwdin's projections in the DFT code, Au1's d orbitals hold 9.75 electrons, and dxy + dx²−y² − (dxz + dyz)/2 − dz² is +0.03, with z along the axis of Vzz; Au2's d orbitals hold 9.74 electrons, and dxy + dx²−y² − (dxz + dyz)/2 − dz² is −0.02, with z along the axis of Vzz; Au3's d orbitals hold 9.77 electrons, and dxy + dx²−y² − (dxz + dyz)/2 − dz² is +0.03, with z along the axis of Vzz. These counts move charge from anions to cations, so they compare only between sites with like neighbours, and to about 0.03 electron. A positive imbalance makes Vzz more positive, but uneven p orbitals, which aren't counted, often outweigh it.", "The isomer shift is against a source in Pt, from the density at the nucleus by a straight line that is fitted to the measured shifts of 12 sites. It misses those by nearly a fifth of their range, so the shift isn't given as a value."]}, "run_times": {"this_property": ["r²SCAN single point with electric field gradients (14 atoms, 640 k-points): 68 s on 16 vCPUs (Intel Xeon).", "r²SCAN single point with electric field gradients on a coarser k-mesh as a check (14 atoms, 384 k-points): 2.2 min on 4 vCPUs (Intel Xeon).", "r²SCAN single point (14 atoms, 384 k-points): 32 s on 16 vCPUs (AMD EPYC).", "Together these used 36 vCPU-minutes."]}}